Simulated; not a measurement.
{"formula": "Ca2PtSn2", "space_group": "C2/m", "property": "electric field gradients and quadrupole couplings", "method": {"name": "r²SCAN", "program": "dft", "known_error": "These runs use's own PAW data, which differ from the ground state's."}, "notes": ["The gradients are for atoms at rest. Vzz is the tensor's principal value of largest size. A coupling is the size of eQVzz/h, for the isotope's tabulated quadrupole moment Q (Stone, IAEA, INDC(NDS)-0833, 2021). A site's number counts its element's sites in the structure's order.", "Spin–orbit coupling is left out, which can move the gradients at and beside Pt and Sn. In our tests it moved some heavy elements' by next to nothing, and Bi's in Bi₂Se₃ by over half.", "We haven't compared a gradient at Pt with measurement, so the known error doesn't cover it."], "caution": "Some of these results are doubtful; see the notes after them.", "structure": {"cell": {"a": 11.127, "b": 4.611, "c": 11.156, "beta": 116.78}, "sites": [["Ca", "4i", 0.0021, 0, 0.3294], ["Ca", "4i", 0.1856, 0, 0.1161], ["Pt", "4i", 0.2789, 0, 0.661], ["Sn", "4i", 0.3439, 0, 0.4448], ["Sn", "4i", 0.4772, 0, 0.1184]], "relaxed_in": "r²SCAN", "starting_structure": "a calculated one from the Open Quantum Materials Database"}, "values": {"sites": {"Ca1": {"Vzz_1e21_V_per_m2": -1.38, "asymmetry": 0.62, "isotope": "43Ca", "quadrupole_coupling_size_MHz": 1.36, "highest_NQR_line_MHz": 0.279}, "Ca2": {"Vzz_1e21_V_per_m2": -0.59, "asymmetry": 0.67, "isotope": "43Ca", "quadrupole_coupling_size_MHz": 0.587, "highest_NQR_line_MHz": 0.12}, "Pt": {"Vzz_1e21_V_per_m2": 17.5, "asymmetry": 0.23, "Vzz_axis": "towards a neighbouring Sn"}, "Sn1": {"Vzz_1e21_V_per_m2": 16.1, "asymmetry": 0.79}, "Sn2": {"Vzz_1e21_V_per_m2": 11.8, "asymmetry": 0.03}}}, "ground_state": {"method": "r²SCAN", "program": "dft", "energy_above_hull_meV_per_atom": 8, "magnetic_order": "none"}, "notes_on_the_results": {"notes": ["By Löwdin's projections in the DFT code, Pt's d orbitals hold 9.11 electrons, and dxy + dx²−y² − (dxz + dyz)/2 − dz² is −0.04, with z along the axis of Vzz. These counts move charge from anions to cations, so they compare only between sites with like neighbours, and to about 0.03 electron. A positive imbalance makes Vzz more positive, but uneven p orbitals, which aren't counted, often outweigh it.", "The gradient at Pt is what is left of large parts that cancel.", "At Ca1, Ca2, Sn1 and Sn2, a coarser mesh of k-points may change the gradient by up to a quarter, or by 0.04 × 10²¹ V/m² where it is small."]}, "run_times": {"this_property": ["r²SCAN single point with electric field gradients (10 atoms, 1,620 k-points): 1.7 min on 16 vCPUs (Intel Xeon).", "r²SCAN single point with electric field gradients on a coarser k-mesh as a check (10 atoms, 882 k-points): 2.6 min on 4 vCPUs (Intel Xeon).", "r²SCAN single point (10 atoms, 450 k-points): 22 s on 16 vCPUs (AMD EPYC).", "Together these used 44 vCPU-minutes."]}}